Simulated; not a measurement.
{"formula": "La2Ti2O7", "space_group": "P2_1", "property": "point defect", "of": {"defect": "F on O's site", "site": ["O", "2a", 0.4033, 0.7633, 0.0611]}, "method": {"name": "HSE06 supercell at one k-point, with the atoms relaxed from where r²SCAN left them after a search in PBEsol, and corrected for its size", "program": "VASP 6.6.1, with our DFT code for the band gap and the permittivities, and pydefect 0.10.1 for the correction", "known_error": "Twenty donors' levels were 0.13 eV from measured ones on average, but the eight deeper than 0.1 eV were 0.3 off and the worst 1.2; those tests had no relaxation in the hybrid."}, "notes": ["Only the nearest neighbours are listed, so longer bonds may be left out. An element's sites are numbered in the order in which the structure lists them.", "In such a compound of Ti, HSE06's gap may be too wide as well as too narrow, and the levels' depths err with it.", "The remaining notes are on the crystal's structure and ground state.", "In a wide-gap oxide of Ti, V, Nb, Ta, Mo or W, the gap in r²SCAN is typically 0 to 15% below the measured edge of absorption, by our tests."], "caution": "Some of these results are doubtful; see the notes after them.", "structure": {"cell": {"a": 7.784, "b": 5.564, "c": 13.078, "beta": 98.57}, "sites": [["La", "2a", 0.1474, 0, 0.0819], ["La", "2a", 0.2267, 0.5906, 0.4026], ["La", "2a", 0.2792, 0.0963, 0.6148], ["La", "2a", 0.3505, 0.5429, 0.8894], ["Ti", "2a", 0.0318, 0.5845, 0.6193], ["Ti", "2a", 0.0775, 0.0533, 0.8225], ["Ti", "2a", 0.4168, 0.5491, 0.1741], ["Ti", "2a", 0.4726, 0.0858, 0.379], ["O", "2a", 0.0334, 0.3308, 0.5178], ["O", "2a", 0.0297, 0.8959, 0.686], ["O", "2a", 0.0864, 0.7929, 0.9076], ["O", "2a", 0.1033, 0.3861, 0.7266], ["O", "2a", 0.1216, 0.2734, 0.9303], ["O", "2a", 0.1741, 0.6319, 0.1952], ["O", "2a", 0.2233, 0.0508, 0.3924], ["O", "2a", 0.2733, 0.6612, 0.5932], ["O", "2a", 0.3274, 0.0217, 0.8084], ["O", "2a", 0.3834, 0.2782, 0.1028], ["O", "2a", 0.4033, 0.7633, 0.0611], ["O", "2a", 0.4381, 0.4001, 0.3154], ["O", "2a", 0.476, 0.3302, 0.5197], ["O", "2a", 0.4897, 0.8919, 0.2704]], "relaxed_in": "r²SCAN", "starting_structure": "a measured one from the Crystallography Open Database"}, "values": {"host_band_gap_eV": 4.56, "stable_charges": [1, 0], "further_charges_may_be_stable": true, "transition_levels": [{"charges": "+1/0", "above_valence_band_eV": 4.01, "below_conduction_band_eV": 0.55}], "capture_of_a_carrier": {"charge_before": 0, "captures": "hole", "zero_phonon_line_eV": 4.01, "relaxation_energy_eV": 1.02, "mean_phonon_energy_meV": 80, "huang_rhys_factor": 12.8, "classical_barrier_to_nonradiative_capture_eV": 2.18, "emission_peak_if_radiative_eV": 2.99, "emission_width_at_300_K_eV": 0.71}}, "ground_state": {"method": "r²SCAN", "program": "our DFT code", "energy_above_hull_meV_per_atom": 0, "magnetic_order": "none"}, "notes_on_the_results": {"notes": ["Charges from +1 to −1 were calculated, in a supercell of 88 atoms whose images lie 9.6 Å apart. There, at one mean-value k-point, away from Γ, VASP relaxed 34 defect structures with PBEsol, and then, with r²SCAN, the best at each charge that the defect held. A relaxation stops, often at its first step in the second functional, once it is predicted to gain under 4 meV more in the first or 8 meV in the second, and that gain is counted. One that runs out of steps may have up to 50 meV left. The size correction (after Kumagai and Oba) uses a static permittivity of 39 to 93 by axis. Each of three sites of O had its own search through the charges. The numbers here are for the site O11, on which the defect costs least in r²SCAN, to within 0.05 eV, at a charge of 0. Of the 14 sites that O has, only three were calculated.", "VASP then relaxed the perfect cell and two of the defect's structures in HSE06, on the same lattice. The perfect cell's atoms moved by up to 0.04 Å, which gained 0.10 eV, and the defect's structures were given the same moves beforehand. The valence-band top is the perfect cell's highest level, moved by r²SCAN's step from its k-point to the true top. The gap of 4.56 eV is HSE06's by our DFT code on r²SCAN's structure, plus the 0.08 eV by which relaxing widened it at the cell's k-point.", "With r²SCAN, VASP also ran the states that are stable or nearly so in a larger supercell, of 176 atoms whose images lie 13.6 Å apart, but not every run there finished and came to rest. So they all keep the first cell's energies.", "As the Fermi level rises through the gap, the defect's charge goes from +1 to 0. (+1/0) lies 4.01 eV above the valence-band top and 0.55 eV below the conduction-band bottom. No negative state was found to be stable in the gap (but no starting structure put a second electron into the first one's distortion).", "Counting from the valence-band top, the study from r²SCAN's energies, in HSE06's gap of 4.48 eV on r²SCAN's structure, has (+1/0) at 3.99 eV. That study's energy at a charge of 0 isn't plain r²SCAN's, whose self-interaction tends to spread a carrier. The trapped electron's energy is taken from its orbital, as calculated in the same structure without that carrier.", "At a charge of +1, it has 1 Ti at 2.08 Å and 3 La at 2.54 to 2.74 Å, where O had 1 Ti at 1.88 Å and 3 La at 2.43 to 2.55 Å. At a charge of 0, with one unpaired electron and 82% of the atoms' spin on one Ti, it has 1 Ti at 2.12 Å and 3 La at 2.52 to 2.69 Å, where O had 1 Ti at 1.88 Å and 3 La at 2.43 to 2.55 Å.", "The defect's own relaxation in HSE06 gained 0.02 eV at +1 and 0.04 eV at 0. With self-interaction taken out, the study in r²SCAN traps an electron 0.49 eV from the conduction-band bottom, at a charge of 0. Methods can differ by half an eV or more on such a carrier, even on one structure.", "At a charge of 0 the defect can capture a hole from the valence-band top, which frees 4.01 eV. The atoms then move, by 2.0 amu^½ Å in mass-weighted distance, and give 1.02 eV to phonons, so the emission peaks at 2.99 eV. Of that relaxation, 0.28 eV is the correction for the cell's size, mostly for the ions' polarisation beyond it. The motion and its forces are only those within the cell. By the forces that set off that motion, the phonons' mean energy is 80 meV, and so the Huang–Rhys factor is 13. That makes the band 0.67 eV wide at half its height in the cold, and 0.71 eV at 300 K. The two states' parabolas cross 2.2 eV up, which is the classical barrier to capture without light. Any error in HSE06's gap passes into these energies. Stiff modes rule the phonons' mean energy, so the Huang–Rhys factor is a lower bound. In our one test, HSE06 put the emission of C in GaN 0.6 eV too low.", "At a charge of −1 the extra electrons spread widely from each of the search's usual starting structures that settled in PBEsol, whose conduction band lies too low. A DX centre isn't ruled out.", "The levels on the other sites are only for information, and are from r²SCAN's energies, counted from HSE06's valence-band top. On O8 it costs 0.27 eV more in mid-gap, and has (+1/0) at 4.06 eV. On O7 it costs 0.35 eV more in mid-gap, and has (+1/0) at 4.03 eV."]}, "run_times": {"this_property": ["Our DFT code, r²SCAN single point (44 atoms, 18 k-points): 28 s on 4 vCPUs (Intel Xeon 6975P-C).", "Our DFT code, HSE06 single point with band energies (44 atoms, 12 k-points, bands at 7 k-points): 14 min on 16 vCPUs (AMD EPYC).", "Our DFT code, r²SCAN single point with band energies (44 atoms, 36 k-points, bands at 4 k-points): 53 s on 4 vCPUs (AMD EPYC 9R45).", "Our DFT code, r²SCAN DFPT Γ-point phonons, permittivity and Born charges with their ground state (44 atoms, 18 k-points, further k-points of its own for the field's response): 3.8 min on 16 vCPUs (AMD EPYC).", "Our DFT code, r²SCAN DFPT Γ-point phonons with their ground state (44 atoms, 72 k-points): 27 min on 16 vCPUs (AMD EPYC).", "pydefect, finite-size charge corrections, 44 runs: 2 to 4 s each on 4 vCPUs, summing to 1.8 min.", "Its runs, timed or not, include those on the perfect crystal, and the semilocal search for the defect's structures."]}}